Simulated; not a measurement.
{"formula": "TiIr3Zn2", "space_group": "Cmmm", "property": "orbital make-up of the electronic states", "method": {"name": "r²SCAN, with Löwdin's projections of the states", "program": "our DFT code", "known_error": "In our tests on 61 crystals, our DFT code and VASP agreed within 0.05 eV on a centre and 1 point on a share nine times in ten, but another choice of orbitals often changes a share by 10 to 60% of itself, and typically moves a centre by 0.1 eV, or by 0.3 for an early metal's d and 0.7 for a metal's p."}, "notes": ["Our DFT code projects the states on free atoms' orbitals, made orthogonal by Löwdin's method, and our own script averages over energy, so counts and shares are approximate.", "A shell's centre is the mean energy of the middle 80% of its filled states, over all its element's atoms, and its marks are the means around their 10% and 90% points. Its count includes its share of the bonds, so a formally empty shell has one too.", "In our tests against measurement (in arXiv:1505.05245 and arXiv:2007.11150), r²SCAN put the d states of Zn and Cd 1.6 to 3.2 eV too high.", "Energies are from the Fermi level, and states are counted down to −12 eV, or −17 for Ti 3d and Zn 3d. A shell may have gaps between its marks, so its centre is a mean and needn't be a level. Weight in a distant band can pull a mark far out, and the centre too.", "Densities of states are of both spins, and are converged to about 5%, except beside narrow peaks and in dips. Those at the Fermi level are averaged over about 0.1 eV, so beside a steep edge they take in its tail.", "The rest of the states lies in shells that aren't named, such as most elements' outer s, or in no orbital, as between the atoms. Most metals' empty p shells aren't projected on, so their neighbours' counts and shares take in part of that weight.", "These states are calculated without spin–orbit coupling, which would split Ir 5d."], "structure": {"cell": {"a": 4.293, "b": 12.876, "c": 6.026}, "sites": [["Ti", "4i", 0, 0.1622, 0], ["Ir", "4k", 0, 0, 0.2549], ["Ir", "8n", 0, 0.3323, 0.2495], ["Zn", "2b", 0.5, 0, 0], ["Zn", "2c", 0.5, 0, 0.5], ["Zn", "4j", 0, 0.1682, 0.5]], "relaxed_in": "r²SCAN", "starting_structure": "a calculated one from the Alexandria database"}, "values": {"filled_shells": {"Ti 3d": {"electrons_per_atom": 2.8, "centre_eV": -2.98, "lower_mark_eV": -5.3, "upper_mark_eV": -0.9}, "Ir 5d": {"electrons_per_atom": 8.2, "centre_eV": -2.88, "lower_mark_eV": -5.6, "upper_mark_eV": -1.0}, "Zn 3d": {"electrons_per_atom": 10.0, "centre_eV": -7.06, "lower_mark_eV": -7.5, "upper_mark_eV": -5.7}}, "states_at_the_fermi_level_per_eV_per_atom": 0.18, "mean_states_per_eV_per_atom_in_ranges_from_the_fermi_level": {"−1.5 to 0 eV": 0.74, "−0.3 to 0 eV": 0.22, "0 to 0.3 eV": 0.17, "0 to 1.5 eV": 0.34}, "shares_at_the_fermi_level_percent": {"Ir 5d": 61, "Ti 3d": 14, "Zn 3d": 2, "the rest": 23}, "states_at_the_fermi_level_per_eV_per_atom_of_its_element": {"Ti 3d": 0.15, "Ir 5d": 0.22, "Zn 3d": 0.012}}, "ground_state": {"method": "r²SCAN", "program": "our DFT code", "energy_above_hull_meV_per_atom": 7, "magnetic_order": "none"}, "notes_on_the_results": {"notes": ["Within 1.5 eV of the Fermi level the density of states, per eV and atom and averaged over about 0.1 eV, is highest (1.37) at the lower end of that range. Within 1.5 eV of the Fermi level it is lowest (0.14) at +0.70 eV."]}, "run_times": {"this_property": ["Our DFT code, r²SCAN single point with density of states (12 atoms, 486 k-points, 2,816-point k-mesh for the density of states): 45 s on 16 vCPUs (AMD EPYC)."]}}